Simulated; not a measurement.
{"formula": "Sr2ScGaO5", "space_group": "Ima2", "property": "relaxed structure and formation energy", "method": {"name": "r²SCAN", "program": "dft", "known_error": "On oxides and halides in our tests, it missed measured formation enthalpies by 0.07 eV per atom and volumes by 1% on average. Its competing phases and elements may have used one too. Put on one zero, their energies agreed within 0.13 meV per atom in nine of ten, but about one magnetic run in fifty ended in another state."}, "notes": ["A learned potential took the relaxation's first steps, and DFT finished it. No distortion of lower symmetry was looked for, except any that an order of spins or orbitals brings, so the crystal may be unstable against one.", "The hull is built from a list of measured and predicted phases of these elements, in the same method. Most of those were relaxed by a learned potential and then loosely by DFT, which in a few left the potential's cell as it was.", "In our tests the cohesive energies of 22 transition metals missed by 0.4 eV per atom on average, and a compound carries its elements' errors in proportion.", "A label such as O1 counts that element's sites, in the structure's order.", "Our list of phases has no other structure of this formula, so none was compared.", "The gap in r²SCAN is typically 20 to 30% too narrow, by our tests."], "values": {"formation_energy_eV_per_atom": -3.076, "energy_above_hull_meV_per_atom": 0, "cohesive_energy_eV_per_atom": 5.82, "band_gap_eV": 3.44, "gap_is_direct": true, "least_direct_gap_eV": 3.44, "density_g_per_cm3": 4.82, "volume_Å3_per_atom": 14.17, "magnetic_order": "none", "dimensions_of_bonding": 3, "is_polar": true, "nearest_neighbours_Å": {"Ga–O": 1.82, "Sc–O": 2.06, "Sr–O": 2.5}, "neighbours": {"Sr": "8 O at 2.50 to 3.06 Å [2 more O at 3.51 to 3.58 Å]", "Sc": "6 O (2 at 2.06, 2 at 2.07 and 2 at 2.22 Å) [ScO₆ octahedron, angles 85 to 94°]", "Ga": "4 O (2 at 1.82, 1 at 1.89 and 1 at 1.90 Å) [GaO₄ tetrahedron, angles 106 to 123°]", "O1": "2 Ga at 1.89 and 1.90 Å (138° apart) and 2 Sr at 2.51 Å", "O2": "2 Sc at 2.06 and 2.07 Å (170° apart) and 4 Sr (2 at 2.62, 1 at 2.71 and 1 at 2.72 Å)", "O3": "1 Ga at 1.82 Å, 1 Sc at 2.22 Å (Ga–O–Sc 141°) and 3 Sr (1 at 2.50, 1 at 2.75 and 1 at 3.06 Å)"}, "shortest_distances_of_other_pairs_Å": {"Sr–Sc": 3.28, "Sr–Sr": 3.38, "Sr–Ga": 3.38, "Ga–Ga": 3.54, "Sc–Ga": 3.81}, "lowest_mixture_of_other_formulas": [{"formula": "SrSc2O4", "space_group": "Pnma", "share_of_atoms": 0.389, "formation_energy_eV_per_atom": -3.647, "structure_is_from": "the Materials Project"}, {"formula": "Sr4Ga2O7", "space_group": "P2_1/c", "share_of_atoms": 0.361, "formation_energy_eV_per_atom": -2.713, "structure_is_by_analogy": true}, {"formula": "Sr2Ga2O5", "space_group": "Pbca", "share_of_atoms": 0.25, "formation_energy_eV_per_atom": -2.596, "structure_is_from": "the Materials Project"}], "energy_above_that_mixture_meV_per_atom": -29}, "structure": {"cell": {"a": 15.112, "b": 5.925, "c": 5.697}, "sites": [["Sr", "8c", 0.1116, 0.0205, 0], ["Sc", "4a", 0, 0, 0.4937], ["Ga", "4b", 0.25, 0.5722, 0.0238], ["O", "4b", 0.25, 0.6592, 0.3447], ["O", "8c", 0.012, 0.7465, 0.2459], ["O", "8c", 0.1441, 0.0663, 0.4721]], "relaxed_in": "r²SCAN", "before_relaxation": {"source": "a calculated one from the Materials Project", "space_group": "Ima2", "cell": {"a": 15.273, "b": 5.981, "c": 5.759}, "sites": [["Sr", "8c", 0.1114, 0.0208, 0], ["Sc", "4a", 0, 0, 0.4954], ["Ga", "4b", 0.25, 0.5715, 0.0281], ["O", "4b", 0.25, 0.6571, 0.3513], ["O", "8c", 0.0119, 0.7469, 0.2472], ["O", "8c", 0.1439, 0.0674, 0.4771]]}}, "notes_on_the_results": {"notes": ["Through its 8 O, Sr shares faces with 3 Sr and 3 Sc, edges with 1 Sc and 1 Ga, and corners with 9 Sr and 3 Ga. Through its 6 O, Sc shares faces with 6 Sr, edges with 2 Sr, and corners with 4 Sc (Sc–O–Sc 170°) and 2 Ga. Through its 4 O, Ga shares edges with 2 Sr, and corners with 6 Sr, 2 Sc and 2 Ga (Ga–O–Ga 138°).", "The formation energy is relative to fcc Sr (ferromagnetic in r²SCAN, unlike the real metal; the moments lower that metal by about 8 meV per Sr atom), hcp Sc (ferromagnetic in r²SCAN, unlike the real metal; the moments lower that metal by about 40 meV per Sc atom), α-Ga and O₂ molecules.", "The relaxed crystal is itself among the listed phases, one from the Materials Project, and the Materials Project or the COD lists a sample in its space group.", "No moments survive from a start with parallel spins.", "The band gap is direct, at Γ. The valence bands are as high at the zone-boundary point k = (1, 0, 0), to within 0.01 eV. Here k is in the reciprocal axes of the conventional cell."]}, "run_times": {"relaxation_and_ground_state": ["r²SCAN single point, 2 runs (18 atoms): 18 s (32 k-points, spin-polarised) and 33 s (147 k-points) on 4 vCPUs (Intel Xeon).", "r²SCAN relaxation (18 atoms, 32 k-points, 5 steps): 13 s on 4 vCPUs (AMD EPYC 9R45).", "r²SCAN single point with band energies, 2 runs (18 atoms, 32 k-points): 15 s (bands at 8 k-points) and 61 s (bands at 61 k-points) on 4 vCPUs (Intel Xeon).", "Together these used 9.3 vCPU-minutes."]}}